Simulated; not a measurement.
{"formula": "Ga3AlP4", "space_group": "P-43m", "property": "a dopant's or impurity's charge states, levels and formation energy", "of": {"defect": "Cd on Ga's site"}, "series": ["Guests on Ga's site in Ga3AlP4 (P-43m)", "Cd on Ga's site in different crystals"], "results": {"r²SCAN": {"method": {"name": "r²SCAN supercell at one k-point, searched from several starting structures in PBEsol, corrected for its size, and set against HSE06's band edges, with the energies of the states that are stable or nearly so from a larger supercell of 96 atoms", "program": "VASP 6.6.1 for the supercells and the alignment of the band edges, and our DFT code for the host's permittivities, gap in HSE06 and competing phases, with our own scripts for the search, the relaxations and the size correction", "known_error": "As it's run here, 23 levels of single acceptors were 0.20 eV from measured ones on average, or 48% of their mean depth, and mostly too deep. It gave no value for 1 more, which may be the harder ones. The tests of the method as it's run here weren't blind: the calculation, and our rules for which values count, were refined after results on those cases had been seen, though nothing was fitted to them. With earlier builds and no larger supercell, a blind test missed our pass mark on 15 acceptors, whose depths were 0.20 eV from measured ones on average (75% of the mean depth), and mostly too large. Formation energies were checked only for 8 interstitial 3d metals in Si, and were 0.43 eV (16%) from measured ones on average, and mostly too low.", "formation_energies": "They are VASP's, all lowered by 0.02 eV, which is our DFT code's difference from it on single points at a charge of −1, each with its own elements. That is because VASP's PAW files here are lighter."}, "values": {"host_band_gap_in_HSE06_eV": 2.29, "stable_charges": [0, -1], "transition_levels": [{"charges": "0/-1", "above_valence_band_eV": 0.18, "below_conduction_band_eV": 2.11, "kind": "probably a shallow acceptor"}], "formation_energy_with_fermi_level_at_valence_band_top_eV": {"0": 1.34, "-1": 1.52}, "formation_energy_with_fermi_level_in_mid_gap_eV": 0.37, "growth_for_these_energies": {"favours_the_defect": "most", "chemical_potentials_from_elements_at_0_K_eV": {"Cd": -0.07, "Ga": -0.78}, "in_equilibrium_with": ["solid Cd₃P₂ from the Materials Project", "solid CdP₂ from the Materials Project", "solid GaP from the Materials Project"]}, "unpaired_electrons": {"0": 1, "-1": 0}}, "bader_charges": {"method": "Bader's partition of r²SCAN's density in our DFT code, on VASP's structures and spins, in units of e. They are usually much smaller than formal charges.", "by_the_cell's_charge": {"0": {"guest": 0.59, "atom_that_it_replaces": 0.92, "nearest_neighbours": [{"element": "P", "count": 4, "mean_charge": -1.21, "in_the_perfect_crystal": -1.24}]}, "−1": {"guest": 0.58, "atom_that_it_replaces": 0.92, "nearest_neighbours": [{"element": "P", "count": 4, "mean_charge": -1.28, "in_the_perfect_crystal": -1.24}]}}}, "second_code": {"method": "Our DFT code repeated the stable states in r²SCAN as single points on VASP's structures and spins, with its own PAW files and its own energies of the elements. It then searched each for a lower electronic state, with the spin free and the atoms held. The structures, the band edges, any change in a larger supercell and any hydrogen-like estimate are taken from the first calculation, so those aren't checked.", "levels_above_valence_band": {"(0/−1)": {"VASP_eV": 0.18, "dft_eV": 0.17, "difference_as_percent_of_the_gap": -0.4}}, "formation_energy_from_the_elements_in_mid_gap": {"VASP_eV": 1.1, "dft_eV": 1.08, "difference_as_percent": -1.8}, "search_by_charge": {"0": "It found no state more than 0.05 eV lower.", "−1": "It found no state more than 0.05 eV lower."}}}, "HSE06": {"method": {"name": "HSE06 supercell at one k-point, with the atoms relaxed from where r²SCAN left them after a search in PBEsol, and corrected for its size, with r²SCAN's changes of energy in a larger supercell of 96 atoms", "program": "Our DFT code, after the semilocal runs in VASP 6.6.1, with our own scripts for the search, the relaxations and the size correction", "known_error": "As it's run here, 22 levels of single acceptors were 0.12 eV from measured ones on average, or 29% of their mean depth. It gave no value for 2 more, which may be the harder ones. The tests of the method as it's run here weren't blind: the calculation, and our rules for which values count, were refined after results on those cases had been seen, though nothing was fitted to them."}, "values": {"host_band_gap_eV": 2.29, "stable_charges": [0, -1], "transition_levels": [{"charges": "0/-1", "above_valence_band_eV": 0.3, "below_conduction_band_eV": 1.99, "doubt": "Its hole may be widely spread, which in so small a cell makes it too deep"}]}}, "DD-RSH-CAM": {"method": {"name": "DD-RSH-CAM supercell at one k-point, with the atoms relaxed from where r²SCAN left them after a search in PBEsol, and corrected for its size, with r²SCAN's changes of energy in a larger supercell of 96 atoms", "program": "Our DFT code, after the semilocal runs in VASP 6.6.1, with our own scripts for the search, the relaxations and the size correction", "known_error": "As it's run here, 20 levels of single acceptors were 0.53 eV from measured ones on average, or 122% of their mean depth, and mostly too deep. We count that as a miss. It gave no value for 4 more, which may be the harder ones. The tests of the method as it's run here weren't blind: the calculation, and our rules for which values count, were refined after results on those cases had been seen, though nothing was fitted to them."}, "values": {"stable_charges": null, "transition_levels": null}}}, "formation_energy_from_the_elements_in_mid_gap": {"about": "The guest comes from its element at 0 K, and any atom that it replaces returns to its own, so no compound limits their chemical potentials. The Fermi level is in the middle of HSE06's gap, and each method has its own lowest charge there. The elements have r²SCAN's structures and magnetic orders in each method, but for weak moments and moves worth under 0.05 eV, and any change that r²SCAN found in a larger supercell is added in each. Unless it's noted otherwise, the r²SCAN and rev-vdW-DF2 values are VASP's, shifted by our DFT code's difference from it on single points in r²SCAN. The HSE06 value comes from the same code and supercells as its levels, with no dispersion forces. The rev-vdW-DF2 value comes from single points in VASP on r²SCAN's structures and spins, at each charge within 0.5 eV of the lowest in r²SCAN. HSE06's and rev-vdW-DF2's formation energies haven't been checked against measurements.", "r²SCAN": {"program": "VASP, shifted towards our DFT code", "charge": -1, "energy_eV": 1.08}, "HSE06": {"program": "our DFT code", "charge": -1, "energy_eV": 1.18, "by_charge_with_fermi_level_at_valence_band_top_eV": {"−1": 2.32}}, "rev-vdW-DF2": {"program": "VASP, shifted towards our DFT code", "charge": -1, "energy_eV": 1.07}}, "explaining_quantities": {"about": "These are for the first supercell, and the charges that came out stable, except those whose energy is only an estimate. Each functional relaxes from the last one's structure, and stops once it's predicted to gain under 8 meV more (16 in r²SCAN, after its first step), so distances may be a few hundredths of an Å off its own minimum, or still the last one's. One k-point can split bonds that should be equal, by as much as 6% for a soft centre in a narrow gap, and so a splitting of that size doesn't show a real distortion. A guest's move off its site may be false too. Orbitals are Kohn–Sham ones at the supercell's one k-point, which misses the band edges, and count from that functional's own valence-band top with no correction for the cell's charge, so they aren't transition levels. The nearest atoms needn't all be bonded.", "host_band_edges_on_r²SCAN's_structure_with_the_mean_potentials_aligned": {"r²SCAN": {"valence_band_top_eV": 0.0, "conduction_band_bottom_eV": 1.89}, "HSE06": {"valence_band_top_eV": -0.26, "conduction_band_bottom_eV": 2.03}}, "host_static_permittivity_in_r²SCAN_principal_values": [10.9, 10.9, 10.9], "r²SCAN": {"moments_and_shares": "within VASP's atomic spheres", "nearest_atoms_of_the_replaced_atom_Å": {"P": [2.36, 2.36, 2.36, 2.36]}, "by_charge": {"0": {"nearest_atoms_Å": {"P": [2.49, 2.5, 2.55, 2.57]}, "guest_off_its_site_Å": 0.03, "largest_move_of_a_host_atom_Å": 0.18, "the_cell's_moment_μB": 1, "moment_on_the_guest_μB": 0.04, "highest_filled_orbital": {"eV": -0.34, "percent_on_the_guest": 10}, "lowest_empty_orbital": {"eV": -0.2, "percent_on_the_guest": 9}}, "-1": {"nearest_atoms_Å": {"P": [2.51, 2.51, 2.51, 2.51]}, "guest_off_its_site_Å": 0.0, "largest_move_of_a_host_atom_Å": 0.15, "the_cell's_moment_μB": 0, "highest_filled_orbital": {"eV": -0.28, "percent_on_the_guest": 9}, "lowest_empty_orbital": {"eV": 2.18, "percent_on_the_guest": 1}}}}, "HSE06": {"moments_and_shares": "Hirshfeld's and Voronoi's, in our DFT code", "nearest_atoms_of_the_replaced_atom_Å": {"P": [2.36, 2.36, 2.36, 2.36]}, "by_charge": {"0": {"nearest_atoms_Å": {"P": [2.48, 2.48, 2.54, 2.58]}, "guest_off_its_site_Å": 0.05, "largest_move_of_a_host_atom_Å": 0.18, "the_cell's_moment_μB": 1, "moment_on_the_guest_μB": 0.08, "highest_filled_orbital": {"eV": -0.38, "percent_on_the_guest": 8}, "lowest_empty_orbital": {"eV": 0.08, "percent_on_the_guest": 8}}, "-1": {"nearest_atoms_Å": {"P": [2.5, 2.5, 2.5, 2.5]}, "guest_off_its_site_Å": 0.0, "largest_move_of_a_host_atom_Å": 0.14, "the_cell's_moment_μB": 0, "highest_filled_orbital": {"eV": -0.34, "percent_on_the_guest": 7}, "lowest_empty_orbital": {"eV": 2.6, "percent_on_the_guest": 1}}}}, "DD-RSH-CAM": {"moments_and_shares": "Hirshfeld's and Voronoi's, in our DFT code", "nearest_atoms_of_the_replaced_atom_Å": {"P": [2.37, 2.37, 2.37, 2.37]}, "by_charge": {"0": {"is_settled": false, "nearest_atoms_Å": {"P": [2.48, 2.49, 2.54, 2.58]}, "guest_off_its_site_Å": 0.04, "the_cell's_moment_μB": 1, "moment_on_the_guest_μB": 0.08, "highest_filled_orbital": {"eV": -0.36, "percent_on_the_guest": 8}, "lowest_empty_orbital": {"eV": 0.27, "percent_on_the_guest": 8}}, "-1": {"is_settled": false, "nearest_atoms_Å": {"P": [2.5, 2.5, 2.5, 2.5]}, "guest_off_its_site_Å": 0.0, "largest_move_of_a_host_atom_Å": 0.14, "the_cell's_moment_μB": 0, "highest_filled_orbital": {"eV": -0.32, "percent_on_the_guest": 7}, "lowest_empty_orbital": {"eV": 2.72, "percent_on_the_guest": 1}}}}}, "structure": {"host": {"relaxed_in": "r²SCAN", "relaxed_by": "our DFT code", "cell": {"a": 5.459}, "sites": [["Ga", "3c", 0, 0.5, 0.5], ["Al", "1a", 0, 0, 0], ["P", "4e", 0.25, 0.25, 0.25]], "starting_structure": "an ordered model of a disordered alloy, made by putting other elements into a structure from the Materials Project or the Crystallography Open Database and relaxing it with the learned potential PET-OMat"}, "defect_in_r²SCAN": {"supercell_vectors_Å": [[-5.459, -5.459, 5.459], [-5.459, 5.459, 5.459], [-5.459, 0.0, -10.919]], "the_16_nearest_atoms_from_the_guest_by_charge_Å": {"0": [["P", 1.46, -1.42, -1.44], ["P", -1.44, -1.42, 1.46], ["P", -1.45, 1.53, -1.45], ["P", 1.46, 1.53, 1.46], ["Ga", -2.73, 0.03, -2.73], ["Al", 0.02, -2.73, -2.74], ["Ga", -2.74, -2.73, 0.03], ["Ga", 2.74, 0.01, -2.74], ["Ga", 2.74, 0.02, 2.74], ["Ga", -2.73, 0.01, 2.74], ["Al", -0.01, -2.73, 2.76], ["Ga", 2.75, -2.73, -0.02], ["Ga", -2.75, 2.8, 0.01], ["Al", 0.01, 2.8, -2.75], ["Ga", 2.76, 2.79, -0.01], ["Al", -0.01, 2.8, 2.76]], "-1": [["P", 1.44, -1.46, -1.44], ["P", -1.45, -1.46, 1.45], ["P", -1.45, 1.45, -1.45], ["P", 1.45, 1.45, 1.45], ["Ga", 2.74, -0.02, -2.74], ["Ga", -2.74, -0.02, 2.73], ["Ga", -2.74, 2.75, -0.02], ["Al", 0.02, 2.75, 2.74], ["Al", -0.02, 2.75, -2.74], ["Ga", 2.74, 0.02, 2.75], ["Ga", 2.75, 2.75, 0.02], ["Ga", -2.75, 0.02, -2.75], ["Al", 0.02, -2.75, -2.75], ["Ga", 2.75, -2.76, -0.02], ["Al", -0.02, -2.75, 2.75], ["Ga", -2.75, -2.76, 0.02]]}}}, "notes": {"on all the methods": ["Charges from +1 to −1 were calculated, in a supercell of 48 atoms whose images lie 9.5 Å apart. There, at one mean-value k-point, away from Γ, VASP relaxed 19 defect structures with PBEsol, and then, with r²SCAN, the best at each charge that the defect held. A relaxation stops, often at its first step in the second functional, once it is predicted to gain under 4 meV more in the first or 8 meV in the second (16 after its first step), and that gain is counted. One that runs out of steps may have up to 50 meV left. The size correction (after Kumagai and Oba) uses a static permittivity of 10.9. Of the structures in PBEsol, 8 began from random distortions, at charges of 0 and −1. Where PBEsol left other forms near the best there, the lowest few were relaxed in r²SCAN too. Last, one in PBEsol began from the best structure of a nearby charge. That stage found no clearly lower state that is counted.", "Every value leaves out spin–orbit coupling, which in r²SCAN narrows the host's gap by 0.02 eV (1%).", "The host was relaxed with its symmetry kept. On a coarser k-mesh that both codes took, VASP's gap with the supercell's PAW files differs from our DFT code's in HSE06 by +0.000 eV (+0.0%), and in DD-RSH-CAM by +0.007 eV (+0.3%).", "DD-RSH-CAM's share of exact exchange comes from the electronic permittivity in r²SCAN, and wasn't made self-consistent. Fitted to the screening in the random-phase approximation on r²SCAN's bands, its inverse range is 1.25 Å⁻¹.", "The search can still miss a lower structure. In 91 settled defects of a random sample, twelve further random starting structures at each charge that they held lowered the least energy at some Fermi level by over 0.1 eV in 11, in r²SCAN's first supercell. The median of those falls was 0.4 eV (17% of the gap), and the largest 1.9 eV. Counting unstable charges too, 27 of 424 states fell by over 0.1 eV. This record's values include no such further random structures.", "To scale any error here, 0.1 eV is 4.4% of this crystal's gap in HSE06. The tests and other runs of ours that the methods' notes cite mostly used earlier builds of the programs."], "on r²SCAN": ["Aligned by the mean electrostatic potential, HSE06's valence-band top lies 0.26 eV below r²SCAN's, and its conduction-band bottom 0.14 eV above r²SCAN's, whose gap is 1.89 eV with the supercell's settings. Unless it is said below, a deep level stays put while those edges move, so its depth changes by that edge's shift.", "With r²SCAN, VASP also relaxed the states that are stable or nearly so in a larger supercell, of 96 atoms whose images lie 13.4 Å apart, and corrected them likewise. That changed their energies by −0.31 eV at 0 and +0.01 eV at −1. The results include those changes, while the structures and the relaxation that follows a capture are the first cell's. Any other charge takes the change of the nearest one that was repeated. Counting from the valence-band top, the first cell alone gave (0/−1) shallow, about 0.076 eV from the valence-band top by a hydrogen-like model. A still larger cell might move (0/−1) by up to as much again, either way.", "At a charge of 0 the hole has a wide orbital made of the band's own states, so that hole's energy is counted from the valence-band top, and moves with it from r²SCAN to HSE06.", "At a charge of −1, it has 4 P at 2.51 Å, where Ga had 4 P at 2.36 Å. At a charge of 0, with one unpaired electron and 40% of the atoms' spin on two P, it has 4 P at 2.49 to 2.57 Å, where Ga had 4 P at 2.36 Å.", "These energies put the crystal 3 meV per atom above its competing phases of other formulas, which is within the functional's error, so it is taken as level with them, which narrows the chemical potentials' range or fixes them.", "The following capture's numbers are only for information, and aren't settled, since a carrier has a wide orbital, which so small a cell confines. At a charge of 0 the defect can capture an electron from the conduction-band bottom, which frees 2.11 eV. Of that relaxation, 0.03 eV is the correction for the cell's size, mostly for the ions' polarisation beyond it. The motion and its forces are only those within the cell. They relax too little within the cell for the phonons' energy to be told from noise, but by a classical estimate the band is 0.16 eV wide at half its height at 300 K. As it came, that energy is 33 meV, for a Huang–Rhys factor of 2.8, which is only for information. Any error in HSE06's gap passes into these energies.", "With the Fermi level at the valence-band top, the formation energy is 2.52 eV at a charge of +1. By these runs that charge is never stable, and in a larger cell the defect may not keep it.", "With the Fermi level less than 0.77 eV below the conduction-band bottom its energy is below zero, so it would form until it had pushed the Fermi level back.", "The level (0/−1) is probably shallow, since nearly all of its depth is the correction for the cell's size.", "The chemical potentials rest on energies at 0 K in r²SCAN, by our DFT code, of the elements, the host and any competing phases, each relaxed within its symmetry and searched for lower magnetic states in small cells. Those phases were picked from lists of known and predicted crystals by earlier calculations and learned potentials' estimates, so one may have been missed. Unmeasured cells that seem to be only the host with a little of the guest weren't counted.", "Only the nearest neighbours are listed, so longer bonds may be left out."], "on HSE06": ["Our DFT code then relaxed the perfect cell and three of the defect's structures in HSE06, on the same lattice. The perfect cell's atoms hardly moved. The valence-band top and the gap of 2.29 eV are HSE06's by our DFT code for the crystal's own cell, whose atoms were relaxed likewise, but on a k-mesh and with its symmetry kept. That hardly changed the gap.", "A carrier is widely spread in the hybrid. In so small a cell such a hole's exchange with itself and the size correction tend to make its level too deep, and it may really be shallow.", "At each structure's end our DFT code searched for a lower electronic state, with the net spin free. The atoms were held in that search, so it can miss a state that is lower only once they have moved. For the states that count it found none more than 0.03 eV lower.", "With r²SCAN, VASP also relaxed the states that are stable or nearly so in a larger supercell, of 96 atoms whose images lie 13.4 Å apart, and corrected them likewise. That changed their energies by −0.31 eV at 0 and +0.01 eV at −1. HSE06 wasn't run in that cell, and its energies at those charges are given the same changes. A still larger cell might move a level by up to as much again, either way. Any other charge takes the change of the nearest one that was repeated.", "As the Fermi level rises through the gap, the defect's charge goes from 0 to −1. (0/−1) lies 0.30 eV above the valence-band top and 1.99 eV below the conduction-band bottom. No positive state was found to be stable in the gap.", "Counting from the valence-band top, the study from r²SCAN's energies, in the same gap, has (0/−1) at 0.18 eV.", "At a charge of −1, it has 4 P at 2.50 Å, where Ga had 4 P at 2.36 Å. At a charge of 0, with one unpaired electron and 41% of the atoms' spin on two P, it has 4 P at 2.48 to 2.58 Å, where Ga had 4 P at 2.36 Å.", "The defect's own relaxation in HSE06 gained 0.03 eV at +1, 0.01 eV at 0 and 0.00 eV at −1. At a charge of 0 a carrier has a wide orbital, which in so small a cell gains up to 0.13 eV too much by exchange with itself, so it may be bound that much less.", "The following capture's numbers are only for information, and aren't settled, since a carrier has a wide orbital, which so small a cell confines. At a charge of 0 the defect can capture an electron from the conduction-band bottom, which frees 1.99 eV. Of that relaxation, 0.02 eV is the correction for the cell's size, mostly for the ions' polarisation beyond it. The motion and its forces are only those within the cell. By the forces that set off that motion, the phonons' mean energy is 33 meV, and so the Huang–Rhys factor is 3.4. That makes the band 0.15 eV wide at half its height in the cold, and 0.19 eV at 300 K. The two states' parabolas cross 7.7 eV up, which is the classical barrier to capture without light. Any error in HSE06's gap passes into these energies.", "Only the nearest neighbours are listed, so longer bonds may be left out."], "on DD-RSH-CAM": ["Our DFT code then relaxed the perfect cell and three of the defect's structures in DD-RSH-CAM, on the same lattice. The perfect cell's atoms moved by up to 0.01 Å, which gained 0.01 eV, and the defect's structures were given the same moves beforehand. The valence-band top and the gap of 2.38 eV are DD-RSH-CAM's by our DFT code for the crystal's own cell, whose atoms were relaxed likewise, but on a k-mesh and with its symmetry kept. That widened the gap by 0.01 eV. DD-RSH-CAM's share of exact exchange falls from 100% at short range to 11% at long range, which is the inverse of the crystal's electronic permittivity, and is half way between at 0.4 Å.", "At each structure's end our DFT code searched for a lower electronic state, with the net spin free. The atoms were held in that search, so it can miss a state that is lower only once they have moved. For the states that count it found none more than 0.03 eV lower.", "With r²SCAN, VASP also relaxed the states that are stable or nearly so in a larger supercell, of 96 atoms whose images lie 13.4 Å apart, and corrected them likewise. That changed their energies by −0.31 eV at 0 and +0.01 eV at −1. DD-RSH-CAM wasn't run in that cell, and its energies at those charges are given the same changes. A still larger cell might move a level by up to as much again, either way. Any other charge takes the change of the nearest one that was repeated.", "Its levels in DD-RSH-CAM aren't settled, since at a charge of 0 a carrier has a wide orbital, which in so small a cell gains up to 0.2 eV too much by exchange with itself.", "Counting from the valence-band top, the study from r²SCAN's energies, in HSE06's gap of 2.3 eV, has (0/−1) at 0.18 eV. That puts (0/−1) 2.11 eV below HSE06's conduction-band bottom.", "These further numbers aren't settled. By DD-RSH-CAM's own states, at +1, 0 and −1, (0/−1) lies 0.40 eV above the valence-band top. The energy of so spread a hole depends on the cell. At its one k-point, the perfect crystal's highest filled level lies 0.63 eV below the valence-band top, and the hole gains up to 0.21 eV by exchange with itself."]}, "run_times": ["HSE06 single point, with a search for lower states, in our DFT code, 2 runs (48 atoms): 39 to 96 s each on 8 vCPUs (AMD EPYC).", "HSE06 relaxation, with a search for lower states, in our DFT code, 4 runs (48 atoms): 35 to 196 s each on 8 vCPUs (AMD EPYC).", "HSE06 band edges of the host in our DFT code (8 atoms): 6 s on 16 vCPUs (AMD EPYC).", "HSE06 relaxation of the host's own cell in our DFT code (8 atoms): 9 s on 8 vCPUs (AMD EPYC).", "HSE06 band edges of the host in our DFT code (8 atoms): 7 s on 8 vCPUs (AMD EPYC).", "DD-RSH-CAM single point, with a search for lower states, in our DFT code (48 atoms): 88 s on 8 vCPUs (AMD EPYC).", "DD-RSH-CAM relaxation, with a search for lower states, in our DFT code, 4 runs (48 atoms): 55 to 276 s each on 8 vCPUs (AMD EPYC, Intel Xeon).", "DD-RSH-CAM band edges of the host in our DFT code (8 atoms): 7 s on 16 vCPUs (AMD EPYC).", "DD-RSH-CAM relaxation of the host's own cell in our DFT code (8 atoms): 35 s on 8 vCPUs (Intel Xeon).", "DD-RSH-CAM band edges of the host in our DFT code (8 atoms): 15 s on 8 vCPUs (AMD EPYC).", "HSE06 single point of a reference in our DFT code, 2 runs (2 to 4 atoms): 17 to 23 s each on 8 vCPUs (AMD EPYC).", "r²SCAN single point, with a search for lower states, in our DFT code, 3 runs (48 atoms): 28 to 160 s each on 8 vCPUs (AMD EPYC, Intel Xeon).", "r²SCAN single point of a reference in our DFT code, 2 runs (2 to 4 atoms): 4 to 5 s each on 8 vCPUs (AMD EPYC)."]}